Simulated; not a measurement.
{"formula": "Li2CdGeS4", "space_group": "Pmn2_1", "property": "relaxed structure and ground state", "method": {"name": "r²SCANh", "program": "dft", "in_general": "The crystal is relaxed with density functional theory in a plane-wave PAW code, using r²SCANh, a hybrid of r²SCAN with a tenth of exact exchange, with spin. DFT starts from a learned potential's guess (PET-MAD or PET-OMat) where that lies near the starting structure, and from the starting structure too where the guess goes far. A few collinear magnetic orders are tried wherever a moment survives, and the relaxation keeps the starting symmetry unless such an order lowers it. All this is at 0 K, for perfectly ordered crystals, without zero-point energy, spin–orbit coupling, a Hubbard U or long-range dispersion forces. Here r²SCAN relaxes each crystal first and searches its magnetic orders. r²SCANh then relaxes it again on a coarser k-mesh, and its energy is corrected to the usual mesh by the change that r²SCAN shows between the two. That leaves an error of about 2 meV per atom in an insulator, and up to 20 in a metal. Where both functionals give a crystal no moments and a gap of over 0.15 eV, and r²SCAN shows that the coarser mesh displaces its structure, that is corrected in the same way."}, "structure": {"cell": {"a": 7.758, "b": 6.853, "c": 6.394}, "sites": [["Li", "4b", 0.2461, 0.1699, 0], ["Cd", "2a", 0, 0.352, 0.499], ["Ge", "2a", 0, 0.6736, 1.0012], ["S", "2a", 0, 0.3657, 0.8984], ["S", "2a", 0, 0.6924, 0.347], ["S", "4b", 0.2288, 0.8313, 0.8801]], "relaxed_in": "r²SCANh", "starting_structure": "a measured one from the Crystallography Open Database", "before_relaxation": {"space_group": "Pmn2_1", "cell": {"a": 7.737, "b": 6.85, "c": 6.369}, "sites": [["Li", "4b", 0.2454, 0.1689, 0], ["Cd", "2a", 0, 0.3525, 0.4947], ["Ge", "2a", 0, 0.6739, 0.9981], ["S", "2a", 0, 0.3659, 0.8947], ["S", "2a", 0, 0.6928, 0.3441], ["S", "4b", 0.2293, 0.8313, 0.8768]]}}, "values": {"volume_Å3_per_atom": 21.25, "density_g_per_cm3": 3.2, "formation_energy_eV_per_atom": -1.028, "band_gap_eV": 3.49, "least_direct_gap_eV": 3.49, "magnetic_order": "none"}, "measured": ["Measured at an unlisted temperature: a = 7.737 Å, b = 6.850 Å and c = 6.369 Å (Lekse et al., Inorganic Chemistry, 2009; COD 4302973). The relaxed volume is 0.7% larger. In the measured cell, the relaxed fractional coordinates put every atom within 0.02 Å of its measured place."], "notes_on_the_results": {"notes": ["Relaxed Li₂CdGeS₄: space group Pmn2_1, 16 atoms in the primitive cell, 21.25 Å³ per atom, 3.20 g/cm³", "Neighbours: Li has 4 S at 2.39 to 2.45 Å [LiS₄ tetrahedron, angles 107 to 113°]. Cd has 4 S (1 at 2.53, 1 at 2.56 and 2 at 2.57 Å) [CdS₄ tetrahedron]. Ge has 4 S (2 at 2.21 and 2 at 2.22 Å) [GeS₄ tetrahedron]. S1 has 1 Ge at 2.21 Å, 2 Li at 2.42 Å and 1 Cd at 2.56 Å. S2 has 1 Ge at 2.21 Å, 2 Li at 2.39 Å and 1 Cd at 2.53 Å. S3 has 1 Ge at 2.22 Å, 2 Li at 2.44 and 2.45 Å and 1 Cd at 2.57 Å. The shortest Li–Li distance is 3.82 Å, Li–Cd 3.82 Å, Cd–Ge 3.87 Å and Li–Ge 3.90 Å.", "Formation energy: −1.028 eV per atom, from bcc Li (space group Im-3m), hcp Cd (space group P6_3/mmc), Ge (space group Fd-3m) and orthorhombic S₈ (space group Fddd).", "Magnetism: no moments.", "r²SCAN had relaxed the crystal to 21.33 Å³ per atom.", "Band gap (r²SCANh): 3.49 eV, direct, at Γ. On this structure r²SCAN's gap is 2.86 eV, and direct."]}, "run_times": {"this_calculation": ["r²SCAN single point, 4 runs (16 atoms): from 14 s (3×3×3 k-mesh) to 45 s (120 k-points) on 4 vCPUs (Intel Xeon), summing to 2.3 min.", "r²SCAN relaxation (16 atoms, 36 k-points, 4 steps): 32 s on 4 vCPUs (Intel Xeon).", "r²SCANh relaxation (16 atoms, 3×3×3 k-mesh, 4 steps): 31 s on 16 vCPUs (AMD EPYC).", "r²SCAN single point with band energies (16 atoms, 36 k-points, bands at 55 k-points): 11 s on 16 vCPUs (AMD EPYC).", "r²SCAN single point with band energies (16 atoms, 36 k-points, bands at 4 k-points): 19 s on 4 vCPUs (Intel Xeon).", "r²SCANh single point with band energies (16 atoms, 36 k-points, bands at 4 k-points): 22 s on 16 vCPUs (AMD EPYC).", "Together these used 30 vCPU-minutes."]}}